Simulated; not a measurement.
{"formula": "LaInSn2", "space_group": "P4/mmm", "property": "plasma frequency and Fermi velocity", "method": {"name": "r²SCAN", "program": "The DFT code and BoltzTraP2 26.3.1", "known_error": "In our tests on 28 metals, its plasma frequencies missed the measured ones by 13% in the median and were mostly too high, most of all in the magnets Fe and FeSn, at 1.7 and 2.6 times the measured."}, "notes": ["BoltzTraP2 interpolated the bands from 7924 irreducible k-points. The sums over the Fermi surface are at 300 K, without spin–orbit coupling. The plasma frequency is Drude's, unscreened. All electrons are taken to have one mean free path λ, which isn't calculated. Correlations that make electrons heavier are left out."], "values": {"plasma_frequency_eV": 6.09, "rms_fermi_velocity_1e5_m_per_s": 9.14, "resistivity_times_mean_free_path_1e-16_ohm_m2": 13.0, "lowest_plasma_frequency_eV": 5.86, "highest_plasma_frequency_eV": 6.2, "resistivity_times_mean_free_path_along_best_axis_1e-16_ohm_m2": 12.7, "resistivity_times_mean_free_path_along_worst_axis_1e-16_ohm_m2": 13.6}, "structure": {"cell": {"a": 4.807, "c": 4.751}, "sites": [["La", "1a", 0, 0, 0], ["In", "1c", 0.5, 0.5, 0], ["Sn", "2e", 0, 0.5, 0.5]], "relaxed_in": "r²SCAN", "starting_structure": "a calculated one from the Open Quantum Materials Database"}, "ground_state": {"method": "r²SCAN", "program": "dft", "energy_above_hull_meV_per_atom": 0, "magnetic_order": "none"}, "notes_on_the_results": {"notes": ["The plasma frequency is 6.20 eV in the ab plane and 5.86 along c, with a root mean square of 6.09. On their own k-mesh, these sums have 0.47 states per eV and atom at the Fermi level.", "The resistivity times λ is 12.7 × 10⁻¹⁶ Ω m² in the ab plane and 13.6 along c, with a harmonic mean of 13.0."]}, "run_times": {"this_property": ["r²SCAN single point with band energies, 8 runs (4 atoms, 392 k-points): from 9 s to 18 s (both of those: bands at 320 k-points) on 4 vCPUs (AMD EPYC), summing to 1.8 min.", "r²SCAN single point with band energies, 4 runs (4 atoms, 392 k-points): from 11 s (bands at 1,100 k-points) to 28 s (bands at 2,940 k-points) on 16 vCPUs (AMD EPYC), summing to 87 s.", "BoltzTraP2, band interpolation and Boltzmann transport, 5 runs (4 atoms, 3 bands): from 9 s (448 irreducible k-points) to 62 s (2,940 irreducible k-points) on 4 vCPUs (Intel Xeon), summing to 1.8 min.", "BoltzTraP2, band interpolation and Boltzmann transport (4 atoms, 3 bands, 7,924 irreducible k-points): 5.6 min on 32 vCPUs (AMD EPYC).", "Together these used 3.6 vCPU-hours."]}}